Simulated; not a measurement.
{"formula": "MgInAlO4", "space_group": "P4_122", "property": "Raman spectrum", "method": {"name": "harmonic modes at Γ, from force constants, Born charges and Raman tensors by perturbation theory in r²SCAN, with Placzek's formula for a powder's areas at 532 nm and 300 K, off resonance", "program": "The DFT code, with our own scripts for the modes, their symmetries and their areas", "known_error": "In our tests on 40 insulators, half of 110 measured Raman lines were met within 1.4%, and nine in ten within 7%; the line of largest area was the one that is measured strongest in 8 of 10 crystals (whose spectra we took from memory), and no efficiency was set against a measured one."}, "notes": ["Strongest means of largest area. Widths aren't calculated, and a narrow line may stand taller.", "Only a few kinds of bond are examined in naming a mode's motion, so it may also stretch others.", "Stability away from Γ wasn't calculated.", "The remaining notes are on the crystal's structure and ground state.", "The gap in r²SCAN is typically 20 to 30% too narrow, by our tests."], "values": {"lines_allowed_by_symmetry": 50, "strongest_line_cm-1": 750, "strongest_line_percent_of_area": 56, "strongest_line_efficiency_1e-9_per_cm_per_sr": 170, "total_efficiency_1e-9_per_cm_per_sr": 300, "lines": [{"frequency_cm-1": 120, "symmetry": "B2", "area_percent_of_strongest": "<1", "kinetic_energy_and_motion": "In 80%"}, {"frequency_cm-1": 127, "symmetry": "B1", "area_percent_of_strongest": "<1", "kinetic_energy_and_motion": "In 78%"}, {"frequency_cm-1": 130, "symmetry": "A1", "area_percent_of_strongest": 3, "kinetic_energy_and_motion": "In 78%"}, {"frequency_cm-1": 148, "symmetry": "B1", "area_percent_of_strongest": 1, "kinetic_energy_and_motion": "In 91%"}, {"frequency_cm-1": 155, "symmetry": "E", "area_percent_of_strongest": 2, "kinetic_energy_and_motion": "In 90%"}, {"frequency_cm-1": 160, "symmetry": "E", "area_percent_of_strongest": "<1", "kinetic_energy_and_motion": "In 95%"}, {"frequency_cm-1": 189, "symmetry": "E", "area_percent_of_strongest": "<1", "kinetic_energy_and_motion": "In 39%, O 33%, Mg 15%"}, {"frequency_cm-1": 208, "symmetry": "B2", "area_percent_of_strongest": "<1", "kinetic_energy_and_motion": "O 39%, Mg 28%, Al 22%"}, {"frequency_cm-1": 239, "symmetry": "E", "area_percent_of_strongest": "<1", "kinetic_energy_and_motion": "Mg 49%, O 26%, Al 25%"}, {"frequency_cm-1": 242, "symmetry": "B1", "area_percent_of_strongest": "<1", "kinetic_energy_and_motion": "Mg 56%, Al 23%, O 20%"}, {"frequency_cm-1": 283, "symmetry": "E", "area_percent_of_strongest": "<1", "kinetic_energy_and_motion": "O 76%"}, {"frequency_cm-1": 295, "symmetry": "E", "area_percent_of_strongest": "<1", "kinetic_energy_and_motion": "O 40%, Mg 39%, Al 20%"}, {"frequency_cm-1": 308, "symmetry": "B2", "area_percent_of_strongest": "<1", "kinetic_energy_and_motion": "Mg 46%, O 43%"}, {"frequency_cm-1": 318, "symmetry": "A1", "area_percent_of_strongest": "<1", "kinetic_energy_and_motion": "O 60%, Mg 30%"}, {"frequency_cm-1": 325, "symmetry": "E", "area_percent_of_strongest": "<1", "kinetic_energy_and_motion": "O 52%, Al 26%, Mg 21%"}, {"frequency_cm-1": 335, "symmetry": "B1", "area_percent_of_strongest": "<1", "kinetic_energy_and_motion": "O 59%, Al 22%"}, {"frequency_cm-1": 345, "symmetry": "A1", "area_percent_of_strongest": "<1", "kinetic_energy_and_motion": "O 52%, Mg 40%"}, {"frequency_cm-1": 352, "symmetry": "B2", "area_percent_of_strongest": "<1", "kinetic_energy_and_motion": "O 95%"}, {"frequency_cm-1": 358, "symmetry": "B2", "area_percent_of_strongest": "<1", "kinetic_energy_and_motion": "Mg 44%, O 39%, Al 18%"}, {"frequency_cm-1": 359, "symmetry": "E", "area_percent_of_strongest": "<1", "kinetic_energy_and_motion": "O 69%, Mg 25%"}, {"frequency_cm-1": 366, "symmetry": "A1", "area_percent_of_strongest": "<1", "kinetic_energy_and_motion": "Al 44%, O 39%"}, {"frequency_cm-1": 383, "symmetry": "B1", "area_percent_of_strongest": "<1", "kinetic_energy_and_motion": "O 72%, Mg 21%"}, {"frequency_cm-1": 393, "symmetry": "E", "area_percent_of_strongest": "<1", "kinetic_energy_and_motion": "O 71%, Mg 22%"}, {"frequency_cm-1": 398, "symmetry": "B2", "area_percent_of_strongest": "<1", "kinetic_energy_and_motion": "Al 67%, O 25%; stretches Al–O"}, {"frequency_cm-1": 400, "symmetry": "A1", "area_percent_of_strongest": "<1", "kinetic_energy_and_motion": "O 74%, Al 18%; stretches Al–O"}, {"frequency_cm-1": 423, "symmetry": "E", "area_percent_of_strongest": "<1", "kinetic_energy_and_motion": "Mg 55%, O 33%"}, {"frequency_cm-1": 438, "symmetry": "B1", "area_percent_of_strongest": "<1", "kinetic_energy_and_motion": "O 70%, Al 28%; stretches Al–O"}, {"frequency_cm-1": 441, "symmetry": "E", "area_percent_of_strongest": "<1", "kinetic_energy_and_motion": "O 72%, Al 18%; stretches Al–O"}, {"frequency_cm-1": 450, "symmetry": "B2", "area_percent_of_strongest": "<1", "kinetic_energy_and_motion": "Mg 49%, O 46%"}, {"frequency_cm-1": 472, "symmetry": "E", "area_percent_of_strongest": "<1", "kinetic_energy_and_motion": "O 50%, Al 41%"}, {"frequency_cm-1": 482, "symmetry": "B1", "area_percent_of_strongest": 1, "kinetic_energy_and_motion": "O 94%"}, {"frequency_cm-1": 488, "symmetry": "E", "area_percent_of_strongest": "<1", "kinetic_energy_and_motion": "Al 51%, O 26%, Mg 18%"}, {"frequency_cm-1": 497, "symmetry": "E", "area_percent_of_strongest": "<1", "kinetic_energy_and_motion": "O 94%; stretches Al–O"}, {"frequency_cm-1": 507, "symmetry": "E", "area_percent_of_strongest": "<1", "kinetic_energy_and_motion": "O 90%"}, {"frequency_cm-1": 525, "symmetry": "B2", "area_percent_of_strongest": "<1", "kinetic_energy_and_motion": "O 99%"}, {"frequency_cm-1": 533, "symmetry": "A1", "area_percent_of_strongest": "<1", "kinetic_energy_and_motion": "O 97%"}, {"frequency_cm-1": 553, "symmetry": "E", "area_percent_of_strongest": 1, "kinetic_energy_and_motion": "O 66%, Al 24%; stretches Al–O"}, {"frequency_cm-1": 555, "symmetry": "B1", "area_percent_of_strongest": 3, "kinetic_energy_and_motion": "O 77%"}, {"frequency_cm-1": 562, "symmetry": "A1", "area_percent_of_strongest": 3, "kinetic_energy_and_motion": "O 75%, Al 20%"}, {"frequency_cm-1": 577, "symmetry": "B2", "area_percent_of_strongest": "<1", "kinetic_energy_and_motion": "Al 73%, Mg 20%; stretches Al–O"}, {"frequency_cm-1": 585, "symmetry": "B1", "area_percent_of_strongest": 5, "kinetic_energy_and_motion": "O 93%"}, {"frequency_cm-1": 615, "symmetry": "A1", "area_percent_of_strongest": 5, "kinetic_energy_and_motion": "O 93%; stretches Al–O"}, {"frequency_cm-1": 615, "symmetry": "B2", "area_percent_of_strongest": "<1", "kinetic_energy_and_motion": "O 95%"}, {"frequency_cm-1": 619, "symmetry": "E", "area_percent_of_strongest": 17, "kinetic_energy_and_motion": "O 94%"}, {"frequency_cm-1": 631, "symmetry": "E", "area_percent_of_strongest": 9, "kinetic_energy_and_motion": "O 82%, Al 15%; stretches Al–O"}, {"frequency_cm-1": 646, "symmetry": "B1", "area_percent_of_strongest": 13, "kinetic_energy_and_motion": "O 97%"}, {"frequency_cm-1": 687, "symmetry": "E", "area_percent_of_strongest": 1, "kinetic_energy_and_motion": "O 90%"}, {"frequency_cm-1": 739, "symmetry": "B2", "area_percent_of_strongest": "<1", "kinetic_energy_and_motion": "O 99%"}, {"frequency_cm-1": 747, "symmetry": "E", "area_percent_of_strongest": 4, "kinetic_energy_and_motion": "O 94%"}, {"frequency_cm-1": 750, "symmetry": "A1", "area_percent_of_strongest": 100, "kinetic_energy_and_motion": "O 100%"}], "optical_modes_by_where_symmetry_allows_them": {"Raman": "9A1 + 10B1 + 11B2", "infrared": "11A2", "Raman and infrared": "20E"}, "mean_electronic_permittivity": 3.52}, "structure": {"cell": {"a": 6.01, "c": 8.382}, "sites": [["Mg", "4a", 0, 0.2541, 0], ["In", "4c", 0.2503, 0.2503, 0.375], ["Al", "4b", 0.5, 0.2535, 0], ["O", "8d", 0.039, 0.2668, 0.7528], ["O", "8d", 0.2671, 0.4764, 0.9782]], "relaxed_in": "r²SCAN", "starting_structure": "a calculated one from the Open Quantum Materials Database"}, "ground_state": {"method": "r²SCAN", "program": "dft", "energy_above_hull_meV_per_atom": 26, "magnetic_order": "none"}, "notes_on_the_results": {"notes": ["In the vibration at 750 cm⁻¹, with the largest move of an atom taken as 0.1 Å, the first-order changes of length include +0.05 to +0.06 Å for Al–O (1.90 to 1.95 Å long), −0.10 to −0.07 Å for In–O (2.04 to 2.05 Å long) and +0.03 Å for Mg–O (2.06 to 2.10 Å long).", "For the three strongest lines, the sites with at least 15% of the kinetic energy are: O2 (63%) and O1 (36%) in the A1 line at 750 cm⁻¹; O1 (56%) and O2 (38%) in the E line at 619 cm⁻¹; O1 (73%) and O2 (24%) in the B1 line at 646 cm⁻¹. An element's sites are numbered in the structure's order.", "Polar modes are given at their transverse frequencies, with only the Raman area that is scattered within about 15 cm⁻¹ of those. Their longitudinal and oblique waves scatter at other frequencies, up to 762 cm⁻¹, and are left out of the lines, the total and the shares."]}, "run_times": {"this_property": ["r²SCAN DFPT Γ-point phonons, permittivity and Born charges with their ground state (28 atoms, 36 k-points, further k-points of its own for the field's response): 42 s on 16 vCPUs (AMD EPYC).", "r²SCAN DFPT Raman tensors and χ⁽²⁾ with their ground state (28 atoms, 18 k-points, 75-point k-mesh for the density and further k-points of its own for the field's response): 5.3 min on 16 vCPUs (Intel Xeon).", "Together these used 95 vCPU-minutes."]}}